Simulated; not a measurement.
{"formula": "Sc2CuAl8", "space_group": "P4/mmm", "property": "optical response and colour of a metal", "method": {"name": "r²SCAN", "program": "dft", "known_error": "In our tests on 21 metals, its reflectance near 633 nm missed the measured one by 4 percentage points in the median, but by 19 to 28 in copper, TiN and AuAl₂, and in an earlier test by 38 in VN."}, "notes": ["The spectrum is that of independent particles, without local fields or spin–orbit coupling. The free electrons' damping isn't calculated, but taken as 0.1 eV. The transitions between bands are smeared by 0.1 eV, and their lifetimes, which would smooth peaks and dips, are left out.", "A reflectance is a flat surface's at normal incidence, and the colour is that of its mirror reflection in daylight. They and ε are means over polarisations. The film is free-standing and has that mean ε, and the sunlight is AM1.5G. The sphere is far smaller than the wavelength, and a value for a range is a mean over photon energy.", "The lowest plasmon is taken as the first energy at which ε₁ rises through zero with an ε₂ under 2, or under 5 if that zero is sharp. The strongest peak of energy loss can lie far higher. Over 8 eV ε₁ often grazes zero, so the plasmon can be many eV wide, and another zero could have counted. Its energy hasn't been tested against measurement."], "values": {"unscreened_plasma_energy_of_free_electrons_eV": 4.82, "least_unscreened_plasma_energy_over_polarisations_eV": 3.49, "polarisation_of_plasmon_and_onset": "across c", "lowest_plasmon_eV": 15.65, "interband_onset_eV": null, "reflectance_percent": {"450 nm": 60, "550 nm": 58, "633 nm": 53, "650 nm": 53}, "permittivity_at_633_nm": {"ε1": 7.3, "ε2": 25}, "interband_ε2": {"0.5 eV": 52, "0.75 eV": 42, "1 eV": 26, "1.25 eV": 19, "1.5 eV": 25, "2 eV": 25, "3 eV": 22, "5 eV": 8.8}, "colour_CIELAB": {"L*": 80, "a*": -2, "b*": -3, "C*": 4}, "sunlight_absorbed_by_an_opaque_piece_percent": 39, "daylight_through_a_10_nm_film_percent": 15, "width_of_hyperbolic_range_eV": 0.0, "absorption_of_a_small_sphere_in_water_um2_per_um3": {"400 to 700 nm": 9.4, "700 to 1350 nm": 5.4}, "mean_interband_ε2_from_800_to_2500_nm": 31}, "structure": {"cell": {"a": 4.136, "c": 10.759}, "sites": [["Sc", "2g", 0, 0, 0.3138], ["Cu", "1a", 0, 0, 0], ["Al", "2e", 0, 0.5, 0.5], ["Al", "2h", 0.5, 0.5, 0.309], ["Al", "4i", 0, 0.5, 0.1281]], "relaxed_in": "r²SCAN", "starting_structure": "a calculated one from the Alexandria database"}, "ground_state": {"method": "r²SCAN", "program": "dft", "energy_above_hull_meV_per_atom": 34, "magnetic_order": "none"}, "notes_on_the_results": {"notes": ["The free electrons' plasma energy is 4.82 eV (5.4 across c and 3.5 along c). The plasmon is given for light polarised across c, where the crystal conducts best. That polarisation's ε₁ first rises through zero at 1.29 eV, but with an ε₂ of 16 that is too damped to count as a plasmon. The lowest zero that is sharp, or has little loss, is the plasmon at 15.65 eV.", "Up to 8 eV, the mean ε₂ of the transitions between bands has a local peak of 31 at 2.3 eV. For light polarised across c, the ε₂ of the transitions between bands is already over 1 at 0.3 eV, the lowest energy that is looked at, so no onset is given. A clear window, in which it stays under 1 just above the plasmon, is looked for only where the plasmon lies under 5 eV.", "At 633 nm, depending on the polarisation, it reflects 52% across c and 56% along c, a contrast of 5 points by the unrounded values.", "Between 0.5 and 5 eV, a small sphere of it in water absorbs with its most prominent peak at 1.24 eV, where its cross-section for each volume is 7.1 μm² per μm³ and ε is −3.6 + 15i for the polarisation that absorbs most. By 5 eV that cross-section has risen further, to 47. The sphere's plasmon needs ε₁ near −3.5 and a small ε₂.", "From 0.43 eV to 0.67 eV, ε₁ is negative for one polarisation and positive for another, and that is the widest of several such stretches. But to count as hyperbolic it has to be larger in size than ε₂ in both, and no such range is 0.05 eV wide. Within that stretch it comes nearest at 0.52 eV, where ε is −98 + 64i across c and 16 + 76i along c."]}, "run_times": {"this_property": ["r²SCAN single point with independent-particle optics (11 atoms, 324 k-points, 162-point k-mesh for the optics, 100 bands, k·p interpolation between the k-points): 60 s on 4 vCPUs (AMD EPYC)."]}}